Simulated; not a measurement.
{"formula": "Ba3Sn2O7", "space_group": "I4/mmm", "property": "point defect", "of": {"defect": "interstitial Sn"}, "method": {"name": "HSE06 supercell at one k-point, with the atoms held where r²SCAN left them after a search in PBEsol, and corrected for its size", "program": "VASP 6.6.1, with our DFT code for the band gap and the permittivities, and pydefect 0.10.1 for the correction"}, "notes": ["Charges from +4 to 0 were calculated, in a supercell of 108 atoms whose images lie 12.4 Å apart. There, at one mean-value k-point, away from Γ, VASP relaxed 18 defect structures with PBEsol, and then, with r²SCAN, the best at each charge that the defect held. A relaxation stops, often at its first step in the second functional, once it is predicted to gain under 4 meV more in the first or 8 meV in the second, and that gain is counted. One that runs out of steps may have up to 50 meV left. The size correction (after Kumagai and Oba) uses a static permittivity of 14.0 to 18.8 by axis.", "VASP then ran HSE06 on four of the defect's structures and on the perfect cell, with the atoms held. Those are the states that were stable in r²SCAN or might become so, and the hybrid hasn't tested any other charge. The valence-band top is the perfect cell's highest level, moved by r²SCAN's step from its k-point to the true top, and the gap of 3.5 eV is HSE06's by our DFT code. These values leave out spin–orbit coupling, which hardly changes the ground state's gap.", "Only its likeliest places were calculated, so a lower one may have been missed. Only the nearest neighbours are listed, so longer bonds may be left out.", "The remaining notes are on the crystal's structure and ground state.", "The gap in r²SCAN is typically 20 to 30% too narrow, by our tests."], "caution": "Some of these results are doubtful; see the notes after them.", "structure": {"cell": {"a": 4.148, "c": 21.564}, "sites": [["Ba", "2a", 0, 0, 0], ["Ba", "4e", 0, 0, 0.1853], ["Sn", "4e", 0, 0, 0.4038], ["O", "2b", 0, 0, 0.5], ["O", "4e", 0, 0, 0.3084], ["O", "8g", 0, 0.5, 0.0952]], "relaxed_in": "r²SCAN", "starting_structure": "a calculated one from the Open Quantum Materials Database"}, "values": {"host_band_gap_eV": 3.54, "stable_charges": [4, 2, 1, 0], "further_charges_may_be_stable": true, "transition_levels": [{"charges": "+4/+2", "above_valence_band_eV": 2.14, "below_conduction_band_eV": 1.4}, {"charges": "+2/+1", "above_valence_band_eV": 3.47, "below_conduction_band_eV": 0.07, "kind": "shallow donor"}, {"charges": "+1/0", "above_valence_band_eV": 3.52, "below_conduction_band_eV": 0.02, "kind": "shallow donor"}]}, "ground_state": {"method": "r²SCAN", "program": "our DFT code", "energy_above_hull_meV_per_atom": 0, "magnetic_order": "none"}, "notes_on_the_results": {"notes": ["As the Fermi level rises through the gap, the defect's charge goes from +4 to +2, then +1, then 0. (+4/+2) lies 2.14 eV above the valence-band top and 1.40 eV below the conduction-band bottom. It takes more than one electron at once (negative U), and there the charge +3 lies 0.32 eV higher. (+2/+1) is shallow: no deeper state of its electron was found, and a hydrogen-like model with a calculated band mass of 0.37 free-electron masses binds it by roughly 0.07 eV. (+1/0) is shallow: no deeper state of its electron was found, and a hydrogen-like model with a calculated band mass of 0.37 free-electron masses binds it by roughly 0.017 eV. No negative state was found to be stable in the gap.", "Counting from the valence-band top, the study from r²SCAN's energies, in the same gap, has (+4/+2) at 2.10 eV; (+2/+1) shallow, about 0.07 eV from the conduction-band bottom by a hydrogen-like model; (+1/0) shallow, about 0.017 eV from the conduction-band bottom by a hydrogen-like model.", "At a charge of +2, it has 4 O at 2.37 Å. At a charge of +4, it has 4 O at 1.99 Å.", "In HSE06 some of the charge is in a band at a charge of +1, so that state is left out.", "No run was made at a negative charge, since the search stops where PBEsol shows no level of the defect's own for more electrons, so such a state isn't ruled out. No search was made for a distortion that traps its electron on the host's atoms, and one so light is taken to stay free.", "These further numbers aren't settled. A state at a charge of +1 isn't counted, since some of the charge is in a band. If it is counted, then by HSE06's own states, at +4, +3, +2 and +1, (+2/+1) lies 0.04 eV inside the conduction band. The energy of so spread an electron depends on the cell. At its one k-point, the perfect crystal's lowest empty level lies 0.39 eV above the conduction-band bottom, and the electron gains up to 0.08 eV by exchange with itself.", "A shallow level's depth isn't the hybrid's own, since the model takes its mass and permittivity from the study in r²SCAN. HSE06 often makes so wide a gap too narrow, by a few tenths of an eV or, in the widest, by over 2 eV, so levels may lie further from one edge or both than is given, and one just inside the true gap may be missed."], "on_the_method": {"known_error": "This sort of defect wasn't checked systematically, but donors' levels deeper than 0.1 eV were 0.3 eV from measured ones on average, and anion vacancies' 0.5 eV."}}, "run_times": {"this_property": ["Our DFT code, r²SCAN single point (12 atoms, 64 k-points): 6 s on 4 vCPUs (Intel Xeon 6975P-C).", "Our DFT code, HSE06 single point with band energies (12 atoms, 64 k-points, bands at 1 k-point): 16 min on 16 vCPUs (Intel Xeon).", "Our DFT code, r²SCAN single point with band energies (12 atoms, 147 k-points, bands at 4 k-points): 6 s on 4 vCPUs (AMD EPYC).", "Our DFT code, r²SCAN DFPT Γ-point phonons, permittivity and Born charges with their ground state (12 atoms, 100 k-points, further k-points of its own for the field's response): 27 s on 16 vCPUs (AMD EPYC).", "pydefect, finite-size charge corrections, 20 runs: 2 to 3 s each on 4 vCPUs, summing to 46 s.", "Its runs, timed or not, include those on the perfect crystal, and the semilocal search for the defect's structures."]}}